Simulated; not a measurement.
{"material": "amorphous Er₀.₆Si₀.₄O₁.₇ on GaN", "family": "amorphous insulators on GaN and silicon carbide", "design": {"channel": "GaN", "host": "Er", "guest": "Si", "share": 0.4, "nitrogen": 0}, "what": "one cell of amorphous Er₀.₆Si₀.₄O₁.₇", "formula": "Er24O68Si16", "method": "Quenched from the melt with the learned potential PET-MAD, which also gave the vibrations, and relaxed with its cell in r²SCAN (our DFT code). The gap with vibrations is from one snapshot, so its difference from the gap at rest is noisy. A gap is at Γ. It passes over one filled level for every 20 anions, and up to as many empty ones that are spread over fewer than ten atoms. The optical permittivity is from r²SCAN in VASP.", "check_against_measurements": {"summary": "Barriers for holes were compared with 18 photoemission values from three groups, mostly of simple oxides on GaN. A change of insulator within one group's values was 0.63 eV off, against 1.03 eV for predicting no change, but among the metal oxides alone it was hardly better than predicting no change. Barriers for electrons failed the same check (1.6 eV off, no better than no change), and oxynitrides, the interface's own dipole and the other properties are unchecked.", "properties": {"barrier for holes": {"bar": "missed, with an error in a change of 0.63 eV, where 0.5 was allowed and predicting no change gives 1.03", "least_change_taken_as_resolved": "0.65 eV"}}, "failed": {"barrier for electrons": "an error in a change of 1.63 eV, against a bar of 0.50 and 1.60 for predicting no change"}}, "known_limit": "Against 12 measured cases on GaN and SiC, ten of this method's conduction edges were within about 0.8 eV, as often high as low. MgO's was about 3 eV too low, and that of an oxide of Al and Ti 1.5 eV too high. So a change in the barrier for electrons between insulators was no better than predicting none. Where our DFT code holds a lanthanide's 4f shell in the core, it uses pslibrary's PAW files with an added f projector. That projector was set by agreement with VASP, so a repeat in VASP isn't wholly independent.", "caveats": ["The learned potential treated Er as Y. DFT has Er with its 4f shell in the core, so the edges leave out any 4f levels.", "By our own rule, a cell is partly crystallised if its cations' strongest Bragg peak is over half a perfect crystal's. Glassy ones have 0.15 to 0.4 of it, and some lie between.", "The hybrid's gaps of these glasses can miss those of real films by about 2 eV either way. Silica's is 9.9 eV against a measured 8.9 (Afanas'ev and Stesmans, 2000), and MgO's barriers on GaN are 2.3 eV for holes and 0.1 for electrons, against a measured 1.2 and 2.8 (Supardan and colleagues, 2019)."], "quench_ps": 13.8, "partly_crystallised": false, "density_g_cm3": 6.357, "optical_permittivity_zz": 3.123, "gap_ev": {"r2scan": 4.831, "hse06": 5.871, "dielectric_dependent_pbe0": 7.278, "dielectric_dependent_pbe0_with_vibrations": 7.119}, "cations": {"Er": {"anions_around": 6.625, "median_bond_angstrom": 2.274}, "Si": {"anions_around": 4.0, "median_bond_angstrom": 1.624}}, "largest_force_left_ev_angstrom": 0.035, "structure_from_learned_potential": {"lattice_angstrom": [[11.44, 0.0, 0.0], [0.0, 11.44, 0.0], [0.0, 0.0, 11.44]], "sites_fractional": [["Si", 0.5959, 0.5826, 0.2387], ["O", 0.8927, 0.2289, 0.9975], ["O", 0.9022, 0.1149, 0.4305], ["Si", 0.0717, 0.8094, 0.5266], ["Er", 0.4134, 0.3845, 0.9502], ["Si", 0.2916, 0.7841, 0.9003], ["O", 0.3066, 0.1012, 0.2627], ["Er", 0.5733, 0.0143, 0.0691], ["Er", 0.0627, 0.0805, 0.3234], ["O", 0.163, 0.1166, 0.4759], ["Er", 0.3147, 0.2868, 0.208], ["O", 0.0404, 0.887, 0.4119], ["O", 0.3328, 0.5491, 0.0697], ["Er", 0.4995, 0.8036, 0.3636], ["Er", 0.1459, 0.7775, 0.2842], ["Er", 0.4454, 0.0704, 0.4007], ["Si", 0.7575, 0.9099, 0.915], ["O", 0.4675, 0.2592, 0.3541], ["Er", 0.5549, 0.5678, 0.5032], ["O", 0.6448, 0.6687, 0.339], ["O", 0.4172, 0.7472, 0.9626], ["O", 0.503, 0.8129, 0.7259], ["O", 0.0235, 0.4234, 0.3288], ["Si", 0.2936, 0.9779, 0.1917], ["O", 0.993, 0.424, 0.5556], ["O", 0.7592, 0.5718, 0.5573], ["Er", 0.7998, 0.2367, 0.8254], ["O", 0.6258, 0.7955, 0.512], ["O", 0.328, 0.8691, 0.2779], ["O", 0.786, 0.6097, 0.7904], ["O", 0.0533, 0.626, 0.8737], ["O", 0.6237, 0.0942, 0.4668], ["O", 0.7458, 0.3869, 0.6969], ["O", 0.155, 0.7063, 0.4778], ["Si", 0.7256, 0.5268, 0.6922], ["O", 0.1168, 0.0935, 0.9505], ["O", 0.0509, 0.9058, 0.8132], ["O", 0.7049, 0.5233, 0.1723], ["O", 0.5875, 0.5651, 0.6987], ["Er", 0.6274, 0.3347, 0.233], ["O", 0.8951, 0.6341, 0.3514], ["O", 0.9613, 0.7621, 0.6006], ["O", 0.3986, 0.2419, 0.8154], ["Si", 0.0145, 0.349, 0.212], ["Er", 0.7463, 0.0272, 0.3311], ["O", 0.811, 0.1626, 0.6437], ["O", 0.7422, 0.8545, 0.7829], ["Si", 0.4434, 0.6295, 0.0426], ["O", 0.7128, 0.3489, 0.4066], ["Er", 0.3485, 0.7955, 0.6256], ["O", 0.5011, 0.0694, 0.9057], ["O", 0.0411, 0.4242, 0.0944], ["Er", 0.6539, 0.258, 0.5627], ["O", 0.14, 0.5115, 0.6862], ["O", 0.4318, 0.9273, 0.518], ["Si", 0.104, 0.9794, 0.7062], ["O", 0.2978, 0.9007, 0.825], ["O", 0.1088, 0.2431, 0.2152], ["O", 0.1505, 0.9589, 0.1839], ["O", 0.4796, 0.3163, 0.1155], ["O", 0.576, 0.1332, 0.6979], ["O", 0.1837, 0.5968, 0.2601], ["Er", 0.1576, 0.5182, 0.4281], ["O", 0.6509, 0.8529, 0.994], ["O", 0.2901, 0.3841, 0.4048], ["O", 0.2092, 0.4623, 0.8994], ["O", 0.9982, 0.3341, 0.7849], ["O", 0.4918, 0.387, 0.5463], ["Er", 0.0461, 0.9279, 0.0165], ["Er", 0.1387, 0.5932, 0.0718], ["Er", 0.8604, 0.4619, 0.427], ["Si", 0.2197, 0.1738, 0.5878], ["O", 0.5285, 0.5564, 0.9569], ["O", 0.6168, 0.2741, 0.8801], ["Er", 0.5988, 0.7063, 0.8384], ["Si", 0.3997, 0.3205, 0.4653], ["O", 0.5209, 0.4866, 0.3077], ["Er", 0.9241, 0.7459, 0.7921], ["O", 0.0168, 0.741, 0.1424], ["Er", 0.8381, 0.7068, 0.1902], ["O", 0.9199, 0.0629, 0.1714], ["O", 0.2073, 0.0841, 0.7053], ["O", 0.1953, 0.7817, 0.0024], ["Er", 0.6128, 0.9433, 0.6293], ["Si", 0.528, 0.1809, 0.8213], ["O", 0.7524, 0.0495, 0.9233], ["Er", 0.3031, 0.0861, 0.9051], ["O", 0.407, 0.6776, 0.4845], ["O", 0.7955, 0.8532, 0.2942], ["O", 0.8, 0.9512, 0.5412], ["O", 0.2726, 0.2649, 0.0207], ["O", 0.8763, 0.8441, 0.9637], ["O", 0.5123, 0.673, 0.1617], ["O", 0.3559, 0.2034, 0.5439], ["Si", 0.8515, 0.1779, 0.1234], ["O", 0.1674, 0.2962, 0.6322], ["O", 0.5576, 0.9753, 0.2652], ["O", 0.1605, 0.8813, 0.6152], ["Er", 0.0908, 0.2862, 0.9576], ["Si", 0.0634, 0.3862, 0.6701], ["Er", 0.8038, 0.7615, 0.4688], ["O", 0.9962, 0.0387, 0.6376], ["O", 0.3662, 0.9904, 0.0725], ["O", 0.2661, 0.6748, 0.8001], ["Si", 0.879, 0.0675, 0.5637], ["O", 0.7115, 0.155, 0.159], ["O", 0.881, 0.2924, 0.2114], ["Si", 0.1671, 0.5666, 0.8141]]}, "structure_after_r2scan": {"lattice_angstrom": [[11.21, -0.356, 0.106], [-0.356, 11.28, 0.408], [0.106, 0.408, 11.495]], "sites_fractional": [["Si", 0.5939, 0.5939, 0.2343], ["O", 0.8988, 0.2365, 0.9944], ["O", 0.8951, 0.1022, 0.4326], ["Si", 0.0655, 0.8036, 0.5435], ["Er", 0.411, 0.383, 0.9439], ["Si", 0.298, 0.7925, 0.8953], ["O", 0.2943, 0.1019, 0.269], ["Er", 0.564, 0.0253, 0.0821], ["Er", 0.0556, 0.0797, 0.3281], ["O", 0.1441, 0.1355, 0.4782], ["Er", 0.3178, 0.2902, 0.2052], ["O", 0.0263, 0.887, 0.432], ["O", 0.3182, 0.5445, 0.0696], ["Er", 0.4829, 0.8005, 0.3597], ["Er", 0.1002, 0.7749, 0.2985], ["Er", 0.4368, 0.0653, 0.4001], ["Si", 0.7603, 0.9041, 0.933], ["O", 0.4778, 0.2557, 0.3418], ["Er", 0.5556, 0.5701, 0.4986], ["O", 0.6408, 0.6872, 0.3253], ["O", 0.4225, 0.7516, 0.9564], ["O", 0.4854, 0.787, 0.7138], ["O", 0.0309, 0.4452, 0.3162], ["Si", 0.2782, 0.9781, 0.2022], ["O", 0.0153, 0.4342, 0.5443], ["O", 0.7582, 0.5752, 0.5461], ["Er", 0.8216, 0.2245, 0.815], ["O", 0.6125, 0.7789, 0.5092], ["O", 0.309, 0.8693, 0.2939], ["O", 0.7809, 0.5941, 0.7812], ["O", 0.0527, 0.6099, 0.8837], ["O", 0.6179, 0.0871, 0.4672], ["O", 0.7581, 0.3782, 0.677], ["O", 0.1468, 0.7053, 0.4911], ["Si", 0.7266, 0.5143, 0.6808], ["O", 0.1168, 0.0929, 0.9494], ["O", 0.0524, 0.8925, 0.8201], ["O", 0.7082, 0.5512, 0.1654], ["O", 0.5834, 0.5403, 0.6909], ["Er", 0.6383, 0.3484, 0.2286], ["O", 0.9054, 0.6625, 0.3501], ["O", 0.9509, 0.7517, 0.6212], ["O", 0.4154, 0.2433, 0.8204], ["Si", 0.0195, 0.3593, 0.2121], ["Er", 0.7417, 0.0391, 0.3248], ["O", 0.8166, 0.1605, 0.6365], ["O", 0.7272, 0.8259, 0.8205], ["Si", 0.4356, 0.6291, 0.0406], ["O", 0.7316, 0.3523, 0.3968], ["Er", 0.3306, 0.7649, 0.6138], ["O", 0.5056, 0.0609, 0.9111], ["O", 0.0602, 0.4242, 0.0862], ["Er", 0.6637, 0.2515, 0.5551], ["O", 0.147, 0.5259, 0.6871], ["O", 0.4231, 0.9079, 0.511], ["Si", 0.1054, 0.9738, 0.7086], ["O", 0.3036, 0.918, 0.8253], ["O", 0.1067, 0.2507, 0.2291], ["O", 0.1322, 0.9558, 0.1902], ["O", 0.4864, 0.3313, 0.1115], ["O", 0.5718, 0.1234, 0.6946], ["O", 0.1936, 0.6248, 0.2652], ["Er", 0.1913, 0.5275, 0.4256], ["O", 0.6678, 0.8816, 0.0451], ["O", 0.304, 0.3841, 0.3878], ["O", 0.2243, 0.4485, 0.8837], ["O", 0.0113, 0.3276, 0.7765], ["O", 0.5071, 0.3783, 0.5331], ["Er", 0.0545, 0.9145, 0.0117], ["Er", 0.1341, 0.6066, 0.0884], ["Er", 0.8763, 0.4789, 0.4267], ["Si", 0.2171, 0.1839, 0.5821], ["O", 0.5219, 0.5574, 0.9592], ["O", 0.6448, 0.259, 0.8704], ["Er", 0.592, 0.6794, 0.8155], ["Si", 0.413, 0.3187, 0.4489], ["O", 0.531, 0.4851, 0.3127], ["Er", 0.9174, 0.7322, 0.8111], ["O", 0.0094, 0.7407, 0.1401], ["Er", 0.8218, 0.7371, 0.1867], ["O", 0.9063, 0.0823, 0.1908], ["O", 0.2032, 0.0909, 0.7023], ["O", 0.1984, 0.7831, 0.9994], ["Er", 0.5921, 0.9345, 0.6186], ["Si", 0.5412, 0.1742, 0.819], ["O", 0.79, 0.0411, 0.8945], ["Er", 0.306, 0.089, 0.9097], ["O", 0.384, 0.647, 0.4796], ["O", 0.8014, 0.8724, 0.3027], ["O", 0.7847, 0.9378, 0.566], ["O", 0.2761, 0.2582, 0.0251], ["O", 0.8748, 0.8289, 0.9825], ["O", 0.4999, 0.6721, 0.1585], ["O", 0.3577, 0.1968, 0.5311], ["Si", 0.8487, 0.1939, 0.1232], ["O", 0.1903, 0.3145, 0.6233], ["O", 0.5475, 0.9759, 0.2736], ["O", 0.1629, 0.8772, 0.6227], ["Er", 0.0971, 0.2866, 0.9565], ["Si", 0.0801, 0.3938, 0.6626], ["Er", 0.8023, 0.771, 0.4719], ["O", 0.9906, 0.0223, 0.643], ["O", 0.3569, 0.9961, 0.0833], ["O", 0.2652, 0.6833, 0.8034], ["Si", 0.8743, 0.0565, 0.5699], ["O", 0.7025, 0.1668, 0.1534], ["O", 0.8769, 0.3114, 0.2015], ["Si", 0.1689, 0.5632, 0.8197]]}, "run_times": ["r²SCAN and HSE06 on the channel's crystal in our DFT code (4 atoms): 11 s on 16 vCPUs (Intel Xeon).", "melt, quench and vibrations of the glass with PET-MAD, 6 runs (108 atoms): 852 to 1,133 s each on 4 vCPUs (Intel Xeon).", "r²SCAN relaxation of the glass in our DFT code, 6 runs (108 atoms): 168 to 344 s each on 16 vCPUs (AMD EPYC).", "levels of the glass in our DFT code, once with HSE06 and twice with dielectric-dependent PBE0, 6 runs (108 atoms): 267 to 700 s each on 16 vCPUs (AMD EPYC, Intel Xeon).", "melt and quench of the insulator on the channel with PET-MAD, 10 runs (285 atoms): 665 to 1,857 s each on 16 vCPUs (AMD EPYC, Intel Xeon).", "r²SCAN relaxation of the stack in our DFT code, 10 runs (375 atoms): 741 to 1,275 s each on 16 vCPUs (Intel Xeon)."]}